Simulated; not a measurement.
{"formula": "V3O5F3", "space_group": "Cc", "property": "surface energy and band edges", "of": {"face": "(1 1 0)", "terminations": ["O, with F at 1.24 Å beneath it as cut", "O, with F at 1.20 Å beneath it as cut"]}, "method": {"name": "r²SCAN+U (U = 1 eV on V) on a slab", "program": "dft"}, "notes": ["The cut isn't flat, but goes round some atoms.", "The cut breaks 5.6 V–O (2.02 to 2.08 Å) bonds per nm², for the two new faces together.", "The slab's two sides differ, so its energy and stress are their means, and any pair of numbers is in the order of the terminations.", "With a U, the d or f electrons at a face may have several states, and no other was sought.", "The slab is bare and stoichiometric. A learned potential (PET-OMat) chose its cut.", "The remaining notes are on the crystal's structure and ground state.", "r²SCAN+U can choose the wrong magnetic order, or give one to a crystal that really has none.", "A U can give moments to a compound with one d electron that really has none, as it does the metal SrVO₃, and VO₂, whose ions really pair."], "caution": "Some of these results are doubtful; see the notes after them.", "values": {"mean_surface_energy_J_per_m2": null, "ionisation_energy_eV": null, "electron_affinity_eV": null}, "structure": {"cell": {"a": 8.982, "b": 11.379, "c": 4.89, "beta": 91.41}, "sites": [["V", "4a", 0, 0.0898, 0], ["V", "4a", 0.0137, 0.4036, 0.5782], ["V", "4a", 0.2632, 0.1648, 0.5588], ["O", "4a", 0.1328, 0.0711, 0.6992], ["O", "4a", 0.1382, 0.3035, 0.6678], ["O", "4a", 0.3915, 0.169, 0.8732], ["O", "4a", 0.3852, 0.3061, 0.4159], ["O", "4a", 0.4002, 0.0742, 0.3786], ["F", "4a", 0.1204, 0.4616, 0.2692], ["F", "4a", 0.1479, 0.1737, 0.2083], ["F", "4a", 0.4078, 0.4536, 0.8407]], "relaxed_in": "r²SCAN+U (U = 1 eV on V)", "starting_structure": "a calculated one from the Alexandria database", "slab": {"atoms": 66, "thickness_A": 21.1, "surface_cell": {"a": 4.89, "b": 7.25, "gamma": 89.1}}}, "ground_state": {"method": "r²SCAN+U", "program": "dft", "energy_above_hull_meV_per_atom": 47, "magnetic_order": "ferromagnetic"}, "notes_on_the_results": {"notes": ["As cut, the slab has an electric field inside, from a polar cut or from charge that passes between its sides, and it wasn't relaxed. Another termination of this face needn't have one. Such a field tilts a slab's levels, and makes its energy depend on its thickness. So its figures are unreliable, and none is given as a value."], "on_the_method": {"known_error": "None applies, since it gives no value."}}, "run_times": {"this_property": ["The learned potential PET-OMat, first guess at the structure, which DFT may not use (22 atoms): 13 s on 4 vCPUs (AMD EPYC).", "The learned potential PET-OMat, screening and relaxations of candidate slabs, 6 runs: from 2.2 min (at most 96 atoms, 1 face) to 9.4 min (at most 96 atoms, 13 faces) on 16 vCPUs (AMD EPYC), summing to 25 min.", "r²SCAN+U single point, 19 runs (spin-polarised): from 25 s (22 atoms, 120 k-points) to 15 min (132 atoms, 12 k-points, cell with vacuum) on 16 vCPUs (AMD EPYC), summing to 71 min.", "r²SCAN+U single point, 3 runs (spin-polarised, cell with vacuum): from 8.9 min (110 atoms, 60 k-points) to 21 min (132 atoms, 48 k-points) on 32 vCPUs (AMD EPYC), summing to 43 min.", "r²SCAN+U relaxation in a fixed cell, 4 runs (spin-polarised): from 93 s (22 atoms, 144 k-points, 7 steps) to 10 min (44 atoms, 15 k-points, cell with vacuum, 30 steps) on 16 vCPUs (AMD EPYC), summing to 20 min.", "r²SCAN+U single point with band energies, 2 runs (spin-polarised): 18 s (22 atoms, 90 k-points, bands at 1 k-point) and 3.6 min (66 atoms, 24 k-points, bands at 29 k-points, cell with vacuum) on 16 vCPUs (AMD EPYC).", "r²SCAN+U single point with band energies (22 atoms, 30 k-points, bands at 1 k-point, spin-polarised): 22 s on 4 vCPUs (AMD EPYC).", "HSE06 single point with band energies (22 atoms, 30 k-points, bands at 2 k-points, spin-polarised): 58 s on 16 vCPUs (AMD EPYC).", "HSE06 single point (44 atoms, 8 k-points, spin-polarised, cell with vacuum): 54 min on 16 vCPUs (AMD EPYC).", "Together these used 69 vCPU-hours.", "These runs were for 6 cuts of its faces together."]}}